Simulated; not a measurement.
{"formula": "MnHfO3", "space_group": "R-3", "property": "relaxed structure and formation energy", "method": {"name": "r²SCAN+U (U = 1.7 eV on Mn)", "program": "dft", "known_error": "On oxides and halides with a U in our tests, it missed measured formation enthalpies by 0.03 eV per atom and volumes by 1% on average. Its competing phases and elements may have used one too. Put on one zero, their energies agreed within 0.13 meV per atom in nine of ten, but about one magnetic run in fifty ended in another state."}, "notes": ["A learned potential took the relaxation's first steps, and DFT finished it. No distortion of lower symmetry was looked for, except any that an order of spins or orbitals brings, so the crystal may be unstable against one.", "The values with spin–orbit coupling rest on a further run, with no atom moved and the spins started along c. All the others leave it out.", "The hull is built from a list of measured and predicted phases of these elements, in the same method. Most of those were relaxed by a learned potential and then loosely by DFT, which in a few left the potential's cell as it was.", "The energies of the metals with a U, and of O₂, F₂ and Cl₂, each have a shift that is fitted to measured formation enthalpies.", "The formation energy is relative to Mn's fitted energy, hcp Hf and O₂'s fitted energy.", "In our tests on oxides of divalent Mn or Ni, the gap in r²SCAN with a U was mostly too narrow, by up to 1.8 eV.", "r²SCAN+U can choose the wrong magnetic order, or give one to a crystal that really has none."], "structure": {"cell": {"a": 5.407, "c": 14.462}, "sites": [["Mn", "6c", 0, 0, 0.1393], ["Hf", "6c", 0, 0, 0.3527], ["O", "18f", 0.0168, 0.308, 0.2539]], "relaxed_in": "r²SCAN+U (U = 1.7 eV on Mn)", "before_relaxation": {"source": "a calculated one from the Open Quantum Materials Database", "space_group": "R-3", "cell": {"a": 5.374, "c": 14.398}, "sites": [["Mn", "6c", 0, 0, 0.1397], ["Hf", "6c", 0, 0, 0.3532], ["O", "18f", 0.0155, 0.307, 0.2536]]}}, "values": {"formation_energy_eV_per_atom": -3.097, "energy_above_hull_meV_per_atom": 31, "band_gap_eV": 3.89, "gap_is_direct": false, "least_direct_gap_eV": 4.04, "density_g_per_cm3": 7.66, "volume_Å3_per_atom": 12.21, "magnetic_order": "antiferromagnetic", "kind_of_order_is_decided_in_this_method": true, "net_moment_μB_per_formula_unit": 0.0, "formation_energy_with_spin_orbit_eV_per_atom": -3.095, "band_gap_with_spin_orbit_eV": 3.88, "dimensions_of_bonding": 3, "is_polar": false, "nearest_neighbours_Å": {"Hf–O": 2.03, "Mn–O": 2.15}, "neighbours": {"Mn": "6 O (3 at 2.15 and 3 at 2.32 Å) [MnO₆ octahedron, angles 75 to 105°]", "Hf": "6 O (3 at 2.03 and 3 at 2.16 Å) [HfO₆ octahedron, angles 81 to 103°]", "O": "2 Hf at 2.03 and 2.16 Å and 2 Mn at 2.15 and 2.32 Å"}, "shortest_distances_of_other_pairs_Å": {"Mn–Hf": 3.09, "Hf–Hf": 3.17, "Mn–Mn": 3.22}, "lowest_mixture_of_other_formulas": [{"formula": "HfO2", "space_group": "P2_1/c", "share_of_atoms": 0.6, "formation_energy_eV_per_atom": -3.9, "structure_is_from": "the Materials Project"}, {"formula": "MnO", "space_group": "Fm-3m", "share_of_atoms": 0.4, "formation_energy_eV_per_atom": -1.97, "structure_is_from": "the Materials Project"}], "energy_above_that_mixture_meV_per_atom": 31}, "notes_on_the_results": {"notes": ["Through its 6 O, Mn shares a face with 1 Hf, edges with 3 Mn, and corners with 9 Hf. Through its 6 O, Hf shares a face with 1 Mn, edges with 3 Hf, and corners with 9 Mn.", "Another structure of this formula, one from the Materials Project in space group Pnma, lies 9 meV per atom above the crystal.", "The relaxed crystal is itself among the listed phases, one built by analogy with a form of MnTiO₃.", "Occupations of the d shells' natural orbitals, out of 1 for each spin, with U = 1.7 eV on Mn: Mn, majority 1.00 × 2, 0.99 × 3 and minority 0.08 × 2, 0.03 × 3.", "The band gap is indirect, from a point near k = (0.01, 0.01, 0.64) to Γ. At their nearest, the two edges' k-points lie 0.28 Å⁻¹ apart. The least direct gap lies at a point near k = (0, 0, 0.2). Here k is in the reciprocal axes of the conventional cell."]}, "run_times": {"relaxation_and_ground_state": ["The learned potential PET-OMat, first guess at the structure, which DFT may not use (10 atoms): 7 s on 4 vCPUs (AMD EPYC).", "r²SCAN+U single point, 7 runs (spin-polarised): from 8 s (10 atoms, 4×4×4 k-mesh, light settings) to 30 s (10 atoms, 7×7×7 k-mesh) on 4 vCPUs (AMD EPYC), summing to 96 s.", "r²SCAN+U single point, 4 runs (20 atoms, 32 k-points, spin-polarised, light settings): 9 to 12 s each on 16 vCPUs (AMD EPYC), summing to 41 s.", "r²SCAN+U relaxation, 2 runs (10 atoms, spin-polarised): 12 s (98 k-points, 6 steps) and 16 s (7×7×7 k-mesh, 4 steps) on 16 vCPUs (AMD EPYC).", "r²SCAN+U single point with band energies, 3 runs (10 atoms, 7×7×7 k-mesh, spin-polarised): from 14 s (bands at 41 k-points) to 19 s (bands at 89 k-points) on 16 vCPUs (AMD EPYC), summing to 47 s.", "r²SCAN+U single point with band energies (10 atoms, 4×4×4 k-mesh, bands at 12 k-points, spin-polarised): 14 s on 4 vCPUs (AMD EPYC).", "r²SCAN+U+SOC single point with band energies (10 atoms, 4×4×4 k-mesh, bands at 12 k-points): 1.7 min on 4 vCPUs (AMD EPYC).", "Together these used 46 vCPU-minutes."]}}